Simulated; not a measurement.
{"formula": "Mg2IrPt", "space_group": "P4/mmm", "property": "plasma frequency and Fermi velocity", "method": {"name": "r²SCAN", "program": "The DFT code and BoltzTraP2 26.3.1", "known_error": "In our tests on 28 metals, its plasma frequencies missed the measured ones by 13% in the median and were mostly too high, most of all in the magnets Fe and FeSn, at 1.7 and 2.6 times the measured."}, "notes": ["BoltzTraP2 interpolated the bands from 752 irreducible k-points. The sums over the Fermi surface are at 300 K, without spin–orbit coupling. The plasma frequency is Drude's, unscreened. All electrons are taken to have one mean free path λ, which isn't calculated. Correlations that make electrons heavier are left out."], "caution": "The crystal's structure or ground state is in some doubt; see the notes after the results.", "structure": {"cell": {"a": 3.122, "c": 6.165}, "sites": [["Mg", "2g", 0, 0, 0.2437], ["Ir", "1c", 0.5, 0.5, 0], ["Pt", "1d", 0.5, 0.5, 0.5]], "relaxed_in": "r²SCAN", "starting_structure": "a calculated one from the Alexandria database"}, "values": {"plasma_frequency_eV": 6.34, "rms_fermi_velocity_1e5_m_per_s": 8.33, "resistivity_times_mean_free_path_1e-16_ohm_m2": 11.4, "lowest_plasma_frequency_eV": 5.9, "highest_plasma_frequency_eV": 6.55, "resistivity_times_mean_free_path_along_best_axis_1e-16_ohm_m2": 10.5, "resistivity_times_mean_free_path_along_worst_axis_1e-16_ohm_m2": 13.8}, "ground_state": {"method": "r²SCAN", "program": "dft", "energy_above_hull_meV_per_atom": 38, "magnetic_order": "none"}, "notes_on_the_results": {"notes": ["The plasma frequency is 6.55 eV in the ab plane and 5.90 along c, with a root mean square of 6.34. On their own k-mesh, these sums have 0.33 states per eV and atom at the Fermi level.", "The resistivity times λ is 10.5 × 10⁻¹⁶ Ω m² in the ab plane and 13.8 along c, with a harmonic mean of 11.4.", "The remaining notes are on the crystal's structure and ground state.", "Another structure of this formula, one from the Materials Project in space group Fm-3m, lies 5 meV per atom below the crystal.", "Spin–orbit coupling takes the ground state's density of states at the Fermi level from 0.34 to 0.42 per eV per atom."]}, "run_times": {"this_property": ["r²SCAN single point with band energies, 5 runs (4 atoms, 810 k-points): from 8 s (bands at 312 k-points) to 18 s (bands at 752 k-points) on 4 vCPUs (Intel Xeon), summing to 63 s.", "BoltzTraP2, band interpolation and Boltzmann transport, 3 runs (4 atoms, 5 bands): from 7 s (126 irreducible k-points) to 11 s (752 irreducible k-points) on 4 vCPUs (AMD EPYC), summing to 29 s.", "Together these used 6.1 vCPU-minutes."]}}